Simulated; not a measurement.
{"material": "amorphous Sn₅₂Ge₂₈W₂₀ oxide", "nominal_atomic_percent": {"Ge": 8.75, "O": 68.75, "Sn": 16.25, "W": 6.25}, "how_its_cells_were_made": "The learned potential PET-MAD-S 1.6 cooled 6 melts of about 100 atoms (starting temperature 3400 to 3800 K) at 75 to 84 K/ps, with its pressure corrected to DFT's, to 45% of their starting temperature, and then to 300 K in a few ps. VASP, in r²SCAN+rVV10 without spin, then relaxed each glass's atoms and volume at 0 K. Springs kept the hot anions from pairing. So fast a quench leaves more disorder than a real glass has, and the composition may really crystallise or unmix.", "cell": "Number 3 of 6. One cell's values scatter about the glass's.", "atoms_in_the_cell": {"Ge": 8, "O": 69, "Sn": 16, "W": 7}, "structure": {"method": "A learned potential's quench, last relaxed in r²SCAN+rVV10 by our DFT code.", "cubic_cell_side_angstrom": 11.413, "positions_angstrom": {"Ge": [[7.13, 5.99, 6.1], [2.75, 8.23, 7.48], [1.36, 8.86, 4.32], [6.28, 0.32, 2.34], [8.49, 8.54, 6.87], [10.18, 9.89, 2.69], [2.94, 5.22, 8.29], [10.48, 0.79, 9.59]], "O": [[10.84, 0.63, 0.05], [2.02, 1.26, 2.63], [3.68, 4.49, 0.71], [1.82, 7.28, 3.64], [7.01, 1.38, 3.46], [4.5, 0.08, 2.23], [11.14, 2.38, 9.28], [9.22, 2.88, 4.75], [7.88, 0.44, 5.98], [2.28, 3.86, 7.43], [0.24, 10.66, 1.86], [4.44, 8.26, 7.93], [2.87, 5.49, 5.72], [2.09, 6.68, 7.98], [4.61, 8.27, 3.41], [0.9, 8.78, 11.27], [7.72, 7.02, 7.4], [4.7, 6.94, 10.74], [4.84, 2.46, 8.09], [6.83, 0.44, 0.71], [11.16, 3.38, 1.64], [10.15, 8.82, 7.28], [5.91, 5.33, 0.98], [6.23, 4.26, 10.22], [7.55, 7.45, 2.47], [2.47, 1.63, 8.98], [2.47, 11.04, 0.2], [3.61, 0.3, 5.15], [6.33, 10.16, 3.17], [1.88, 2.4, 0.28], [0.66, 10.08, 5.38], [9.07, 9.94, 1.34], [1.13, 0.7, 6.74], [4.48, 1.19, 10.76], [9.12, 2.56, 11.1], [0.54, 5.08, 4.15], [10.1, 0.34, 7.8], [8.82, 0.17, 9.93], [0.1, 3.6, 6.43], [7.92, 2.42, 8.39], [2.78, 8.33, 5.67], [9.51, 10.55, 4.11], [1.47, 5.91, 1.39], [11.33, 1.2, 4.16], [5.79, 6.76, 5.14], [7.5, 9.72, 7.76], [2.2, 2.81, 4.79], [0.3, 10.86, 9.58], [8.43, 3.52, 1.91], [6.48, 4.36, 3.46], [8.58, 5.52, 0.09], [9.78, 5.54, 2.47], [6.03, 0.18, 8.49], [2.71, 4.9, 10.04], [3.91, 5.28, 3.22], [6.52, 4.48, 6.62], [10.28, 7.62, 1.11], [4.78, 2.61, 1.98], [11.13, 8.49, 3.39], [1.56, 9.29, 8.07], [8.47, 5.79, 5.01], [4.66, 5.2, 8.62], [3.76, 10.88, 8.19], [2.32, 10.06, 3.47], [11.06, 4.66, 10.97], [9.5, 1.11, 2.27], [8.22, 8.51, 5.15], [7.88, 8.12, 11.09], [5.47, 9.61, 5.53]], "Sn": [[0.96, 2.35, 7.8], [7.98, 0.5, 7.92], [3.71, 6.83, 4.48], [6.43, 3.65, 8.35], [0.07, 1.5, 2.18], [8.8, 1.01, 4.34], [8.59, 4.36, 3.7], [1.51, 4.33, 0.28], [6.62, 8.37, 4.05], [3.36, 1.36, 1.11], [1.72, 0.59, 4.7], [0.1, 6.55, 2.59], [5.46, 9.91, 7.49], [8.76, 0.42, 0.54], [4.29, 10.28, 3.97], [0.07, 10.31, 7.31]], "W": [[1.47, 4.26, 5.42], [8.55, 7.19, 0.93], [9.61, 4.0, 0.57], [4.67, 5.25, 10.69], [5.14, 4.36, 2.29], [4.16, 1.05, 9.0], [0.82, 10.46, 0.0]]}}, "density": {"method": "The volume that VASP's r²SCAN+rVV10 gave after the learned potential's quench.", "known_error": "It was 4% from the measured density (root mean square) in 45 oxide glasses and dense films.", "g_per_cm3": 5.44}, "thermal_conductivity": {"method": "Calculated by the harmonic theory of Allen and Feldman, in r²SCAN+rVV10 without spin, by our plane-wave PAW DFT code. That relaxed the cell's atoms again at its volume, to 0.003 eV/Å, and found its force constants by perturbation theory, at 500 eV and Γ. They were interpolated to 4×4×4 wavevectors, with the long-ranged forces of the Born charges. A mode's diffusivity sums its couplings to the others by the heat flux, and we gave that sum's delta function a Gaussian's standard deviation of 1.1 meV, which is four spacings of the lower half of the modes. The modes have Bose–Einstein statistics, and the structure is frozen at every temperature. Anharmonicity, the long free paths of sound waves, any electrons' heat and a film's interfaces are left out.", "known_error": "It usually reads low, and it failed its check on films. For about 55 bulk oxide glasses at room temperature, it gave a median 0.8 of the measured value, and 0.65 to 1.1 for eight in ten. About a quarter of those were measured as diffusivities, which we multiplied by our own heat capacities. For 19 oxide and nitride films the median was 0.8 too, but that range was 0.5 to 1.6, and it predicted the changes between one laboratory's films no better than assuming none. In–Zn and In–Ga–Zn oxides read 0.45 to 0.75, and no oxide of Hf or Zr could be checked. Other temperatures are nearly unchecked, and the cold values can be much lower still, as Si₃N₄'s was at 100 K.", "at_300_k_w_per_m_k": 0.509, "along_x_y_and_z_at_300_k_w_per_m_k": [0.53, 0.533, 0.464], "by_temperature_w_per_m_k": {"100 K": 0.303, "150 K": 0.386, "200 K": 0.441, "250 K": 0.48, "300 K": 0.509, "400 K": 0.548, "500 K": 0.57, "600 K": 0.584}}, "dielectric_response": {"method": "Perturbation theory in r²SCAN+rVV10 by our DFT code, on a shifted 2×2×2 mesh, with the ions' part from the harmonic modes at Γ. One soft mode can dominate that part in a cell.", "known_error": "These weren't themselves checked against measurements. In 356 oxide cells both constants were a median 2% above those of a method in VASP, whose static constant erred by about 25% against measured oxides. That one was 1.6 to 1.8 times too high for five of nine films with much La or Zr, and only 0.4 to 0.6 of the four highest measured constants, those of Nb₂O₅, SrTa₂O₆, LaLuO₃ and a bismuth borate.", "electronic_dielectric_constant": 3.45, "static_dielectric_constant": 9.92, "mean_born_charges_e": {"Ge": 3.47, "O": -1.83, "Sn": 4.11, "W": 4.64}}, "run_times": ["r²SCAN+rVV10 relaxation, perturbation theory with a field and Allen–Feldman sums in our DFT code (100 atoms): 600 s on 16 vCPUs (AMD EPYC)."]}